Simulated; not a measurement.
{"material": "amorphous Al₄₂Si₃₂Ba₂₆ oxide", "family": "silicate glasses and oxynitrides", "design": {"base": "Al", "second": "Si", "second_percent": 32, "third": "Ba", "third_percent": 26, "fourth": null, "fourth_percent": 0, "nitrogen": 0}, "nominal_atomic_percent": {"Al": 16.6, "Ba": 10.28, "O": 60.47, "Si": 12.65}, "method": "One cell of this glass, which learned potentials quenched from the melt and DFT then relaxed. One cell's values scatter about the glass's. Springs kept the hot anions from pairing. So fast a quench leaves more disorder than a real glass has, and the composition may really crystallise or unmix. VASP then calculated the cells in r²SCAN+rVV10 at one k-point, without spin. A cell counts as relaxed if no force is over 0.15 eV/Å. A learned potential proposes how the ions follow a strain or a field, and directions in which it slides are pinned. That can leave one cell's modulus a fifth too high. The moduli are Voigt's averages, an upper bound. Neighbours are counted within 1.32 times the cation's usual distance to its three nearest anions, and their means are over the cations. The mean bond length averages each kind of bond's median. The formation energy is from the elements' crystals and molecules, whose runs had their own cutoff and k-meshes, with no correction. The electrons' responses are plain r²SCAN's. The spectrum is of independent electrons on a finer mesh, with the empty bands raised by HSE06's shift. Tauc's line is fitted where α is 30,000 to 200,000 per cm, and no gap is given where it ends well below the cells' lowest transitions. The index is at 633 nm, from ε∞ in a finite field, with that spectrum's dispersion.", "check_against_measurements": {"summary": "Against measurements on dense films and bulk glasses of oxides and oxynitrides, this method's mean error, and its root-mean-square error in a change, were: density 1% low and 5% (45 cases); Young's modulus 18% low and 21% (29 cases); index 1% high and 3% (34 cases); dielectric constant κ 3% low and 37% (76 cases); Tauc gap 13% low and 23% (31 cases, and 1 with no value). Over amorphous materials of all sorts, they were 1% high and 2% for 50 bond lengths, and 1% high and 13% for 53 coordination numbers. No formation energy or thermal conductivity was compared.", "properties": {"density": {"bar": "met", "least_change_taken_as_resolved": "12%"}, "Young's modulus": {"bar": "missed, with an error in a change of 21% (23% among films), against a bar of 11% and 64% for predicting no change", "least_change_taken_as_resolved": "26%"}, "refractive index": {"bar": "missed, with an error in a change of 4.1% among films, against a bar of 3.5% and 19% for predicting no change", "least_change_taken_as_resolved": "7%"}, "dielectric constant κ": {"bar": "missed, with an error in a change of 37% (45% among films), against a bar of 15% and 90% for predicting no change", "least_change_taken_as_resolved": "57%"}, "Tauc gap": {"bar": "missed, with an error in a change of 23%, against a bar of 9% and 39% for predicting no change", "least_change_taken_as_resolved": "26%"}, "mean bond length": {"bar": "missed, with an error in a change of 2.7% among films, against a bar of 2% and 22% for predicting no change", "least_change_taken_as_resolved": "4%"}, "mean coordination number": {"bar": "missed, with an error in a change of 13% (15% among films), against a bar of 10% and 69% for predicting no change", "least_change_taken_as_resolved": "17%"}}}, "atoms_in_the_cell": {"Al": 16, "Ba": 10, "O": 58, "Si": 12}, "density_g_per_cm3": 3.479, "youngs_modulus_gpa": 67.257, "mean_coordination": 4.947, "mean_bond_length_angstrom": 2.146, "formation_energy_ev_per_atom": -3.204, "static_dielectric_constant": 7.602, "refractive_index": 1.613, "tauc_gap_ev": 5.975, "bulk_modulus_gpa": 54.96, "shear_modulus_gpa": 25.947, "electronic_dielectric_constant": 2.559, "hse06_gap_between_levels_at_gamma_ev": 4.99, "failures": [], "structure_from_the_learned_potential": {"cubic_cell_side_angstrom": 11.374, "positions_angstrom": {"Al": [[11.29, 0.142, 1.498], [8.188, 7.367, 5.843], [0.44, 4.745, 10.441], [2.633, 6.897, 3.266], [6.63, 3.125, 6.793], [4.975, 10.858, 2.21], [7.613, 7.856, 1.604], [9.482, 4.272, 5.308], [8.619, 6.148, 8.723], [5.586, 7.984, 3.704], [1.259, 0.166, 4.663], [2.764, 8.92, 8.74], [4.23, 2.564, 2.937], [8.73, 1.535, 6.919], [0.25, 7.632, 9.449], [1.438, 10.692, 7.198]], "Ba": [[3.408, 1.078, 10.924], [7.775, 2.521, 10.019], [5.054, 6.667, 6.778], [7.9, 2.268, 2.816], [11.03, 7.317, 2.121], [0.292, 6.797, 6.23], [4.723, 11.176, 5.674], [8.959, 9.635, 9.009], [5.353, 5.206, 0.821], [2.053, 3.157, 6.602]], "O": [[10.854, 4.119, 6.454], [3.518, 2.544, 8.667], [0.478, 10.926, 8.681], [10.656, 1.696, 2.027], [11.324, 9.019, 10.502], [2.135, 8.454, 2.458], [9.116, 5.967, 5.298], [10.003, 3.536, 3.785], [2.739, 5.629, 1.923], [3.69, 3.382, 4.464], [1.124, 6.549, 4.021], [10.207, 10.152, 1.595], [3.298, 3.035, 1.597], [0.16, 10.376, 5.729], [5.405, 9.713, 3.425], [1.552, 3.97, 0.092], [0.612, 1.788, 4.322], [8.342, 2.986, 5.86], [9.438, 8.713, 5.924], [5.779, 3.963, 8.151], [0.937, 3.782, 2.631], [8.681, 6.531, 1.302], [6.674, 7.811, 5.097], [3.862, 5.004, 9.749], [2.443, 9.952, 10.129], [0.957, 10.953, 2.814], [9.455, 10.778, 4.099], [9.125, 11.234, 6.609], [9.976, 2.099, 7.995], [5.729, 11.044, 0.611], [7.904, 5.814, 10.305], [7.179, 1.649, 7.678], [2.694, 10.444, 4.301], [0.679, 0.126, 11.308], [7.852, 11.071, 1.994], [1.37, 6.26, 9.94], [6.075, 4.652, 5.665], [2.528, 5.656, 7.538], [7.542, 9.032, 0.284], [5.73, 2.245, 5.497], [1.192, 8.325, 8.169], [1.985, 0.668, 6.237], [4.103, 7.134, 4.173], [6.1, 7.284, 2.167], [3.31, 10.681, 1.666], [3.658, 7.48, 9.124], [10.388, 5.243, 11.287], [8.039, 0.023, 10.649], [8.575, 8.611, 2.887], [3.076, 9.95, 7.399], [0.2, 3.93, 8.949], [5.295, 3.012, 10.594], [5.707, 3.656, 3.121], [8.104, 3.989, 0.817], [10.105, 7.082, 8.889], [4.973, 1.041, 2.996], [7.711, 7.108, 7.569], [8.998, 4.49, 8.277]], "Si": [[2.348, 10.017, 2.764], [2.105, 4.165, 1.581], [8.781, 5.332, 0.232], [9.019, 10.126, 2.669], [9.875, 10.23, 5.591], [4.61, 3.565, 9.23], [7.282, 10.63, 0.445], [2.831, 6.067, 9.045], [0.865, 10.358, 10.172], [11.261, 2.684, 3.195], [5.3, 3.629, 4.728], [10.351, 3.666, 7.95]]}}, "structure_relaxed_by_dft": {"cubic_cell_side_angstrom": 11.358, "positions_angstrom": {"Al": [[11.279, 0.145, 1.498], [8.166, 7.363, 5.837], [0.439, 4.729, 10.43], [2.629, 6.882, 3.258], [6.623, 3.136, 6.781], [4.969, 10.847, 2.2], [7.608, 7.83, 1.632], [9.463, 4.276, 5.296], [8.593, 6.138, 8.722], [5.565, 7.967, 3.712], [1.255, 0.164, 4.658], [2.769, 8.902, 8.729], [4.237, 2.559, 2.931], [8.707, 1.534, 6.911], [0.244, 7.607, 9.442], [1.442, 10.681, 7.182]], "Ba": [[3.397, 1.089, 10.902], [7.772, 2.511, 10.012], [5.047, 6.664, 6.785], [7.885, 2.265, 2.817], [11.051, 7.344, 2.028], [0.285, 6.805, 6.204], [4.725, 11.169, 5.661], [8.956, 9.618, 8.979], [5.35, 5.208, 0.8], [2.044, 3.162, 6.576]], "O": [[10.835, 4.125, 6.44], [3.531, 2.522, 8.632], [0.474, 10.896, 8.664], [10.65, 1.697, 2.023], [11.317, 8.993, 10.503], [2.166, 8.442, 2.437], [9.086, 5.964, 5.297], [9.986, 3.536, 3.782], [2.754, 5.613, 1.929], [3.685, 3.395, 4.447], [1.092, 6.564, 3.979], [10.192, 10.143, 1.581], [3.288, 3.009, 1.596], [0.156, 10.362, 5.729], [5.38, 9.688, 3.408], [1.548, 3.962, 0.102], [0.607, 1.782, 4.324], [8.331, 2.99, 5.856], [9.421, 8.7, 5.913], [5.772, 3.982, 8.131], [0.945, 3.78, 2.644], [8.681, 6.512, 1.323], [6.652, 7.824, 5.104], [3.839, 4.976, 9.733], [2.444, 9.933, 10.12], [0.951, 10.929, 2.817], [9.452, 10.776, 4.09], [9.093, 11.217, 6.598], [9.966, 2.089, 7.975], [5.714, 11.021, 0.597], [7.879, 5.805, 10.306], [7.156, 1.651, 7.669], [2.687, 10.418, 4.307], [0.677, 0.131, 11.29], [7.834, 11.054, 1.994], [1.365, 6.241, 9.933], [6.077, 4.671, 5.65], [2.515, 5.647, 7.519], [7.529, 9.004, 0.309], [5.722, 2.261, 5.483], [1.194, 8.296, 8.17], [1.992, 0.67, 6.224], [4.084, 7.117, 4.189], [6.097, 7.25, 2.193], [3.298, 10.702, 1.671], [3.654, 7.459, 9.122], [10.371, 5.232, 11.269], [8.035, 0.008, 10.625], [8.576, 8.597, 2.898], [3.074, 9.928, 7.384], [0.21, 3.916, 8.937], [5.298, 3.009, 10.575], [5.701, 3.663, 3.104], [8.094, 3.969, 0.828], [10.081, 7.068, 8.886], [4.991, 1.039, 2.993], [7.697, 7.106, 7.565], [8.986, 4.48, 8.281]], "Si": [[2.351, 10.004, 2.763], [2.109, 4.153, 1.589], [8.766, 5.316, 0.246], [9.009, 10.114, 2.664], [9.858, 10.219, 5.583], [4.609, 3.556, 9.206], [7.27, 10.606, 0.443], [2.819, 6.052, 9.033], [0.865, 10.34, 10.161], [11.245, 2.684, 3.196], [5.296, 3.649, 4.713], [10.341, 3.66, 7.937]]}}, "run_times": ["melt and quench on the learned potential PET-MAD-S 1.6 (with VASP's single points, to correct its pressure), 6 runs (96 to 99 atoms): 7,334 to 8,223 s each on 4 vCPUs (AMD EPYC).", "r²SCAN+rVV10 relaxation in VASP, 6 runs (96 to 99 atoms): 378 to 1,042 s each on 16 vCPUs (AMD EPYC).", "r²SCAN response to a field in VASP, 4 runs (96 to 99 atoms): 1,078 to 1,795 s each on 16 vCPUs (AMD EPYC, Intel Xeon).", "r²SCAN+rVV10 force constants in VASP, 4 runs (96 to 99 atoms): 557 to 818 s each on 16 vCPUs (AMD EPYC).", "r²SCAN+rVV10 elastic constants in VASP, 6 runs (96 to 99 atoms): 843 to 1,410 s each on 16 vCPUs (AMD EPYC, Intel Xeon).", "HSE06 levels in VASP, 4 runs (96 to 99 atoms): 172 to 300 s each on 16 vCPUs (AMD EPYC).", "r²SCAN optical spectrum in VASP, 4 runs (96 to 99 atoms): 605 to 1,275 s each on 16 vCPUs (AMD EPYC).", "r²SCAN response to a field in VASP (again, by damped steps, as the Born charges had missed their sum rule) (96 atoms): 2,307 s on 16 vCPUs (AMD EPYC)."]}